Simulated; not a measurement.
{"formula": "C4H16I4N2O2Pb", "space_group": "P2_1/c", "property": "refractive index and optical absorption", "method": {"name": "r²SCAN+rVV10 by independent particles, moved to HSE06's gap, without excitons, local fields, phonons or spin–orbit coupling", "program": "dft", "known_error": "In our tests on 54 crystals with direct gaps over 1.2 eV, it missed the refractive index measured below the gap by 3% on average, while Abbe numbers were about a quarter too high, and absorption near the edge was often only half the measured."}, "notes": ["Local fields would lower the index and the absorption most for light polarised perpendicular to its layers. In our tests on four layered semiconductors, that index less the one within the layers was 0.2 to 0.6 too high, so a large birefringence may be half the real one, and a small one many times too small or of the wrong sign. If p, d or f levels of Pb and I form a band edge, spin–orbit coupling mixes them, which can shrink the spread between polarisations.", "The onsets share the error of HSE06's gap. In our tests on ten halides of Tl or Pb, HSE06 without spin–orbit coupling missed the measured gap by 0.3 eV on average, either way.", "If this is a halide perovskite, its gap with the coupling is far too narrow: in our tests by 0.5 eV with germanium, and in static cubic cells by 1.1 to 2.1 with tin and 1.5 with lead.", "Coordinates of k are in the reciprocal axes of the conventional cell.", "The remaining notes are on the crystal's structure and ground state.", "The gap in r²SCAN+rVV10 is typically 20 to 30% too narrow, by our tests.", "With spin–orbit coupling a gap in r²SCAN+rVV10 is usually too narrow, so it needn't be nearer the real one than the gap without."], "caution": "Some of these results are doubtful; see the notes after them.", "structure": {"cell": {"a": 10.097, "b": 8.972, "c": 8.88, "beta": 100.34}, "sites": [["N", "4e", 0.2829, 0.0763, 0.4768], ["H", "4e", 0.2064, 0.0097, 0.4215], ["H", "4e", 0.2507, 0.1854, 0.4734], ["H", "4e", 0.2497, 0.0579, 0.7033], ["H", "4e", 0.2617, 0.6973, 0.1034], ["H", "4e", 0.3624, 0.0737, 0.4187], ["H", "4e", 0.3881, 0.6671, 0.2667], ["H", "4e", 0.4189, 0.0928, 0.6832], ["H", "4e", 0.4555, 0.7241, 0.5426], ["Pb", "2a", 0, 0, 0], ["C", "4e", 0.3283, 0.029, 0.639], ["C", "4e", 0.3543, 0.6359, 0.1468], ["O", "4e", 0.4543, 0.6685, 0.0565], ["I", "4e", 0.0237, 0.6998, 0.8058], ["I", "4e", 0.3188, 0.0415, 0.0733]], "relaxed_in": "r²SCAN+rVV10", "starting_structure": "a measured one from the Crystallography Open Database"}, "values": {"refractive_index_at_long_wavelengths": 2.04, "electronic_permittivity": 4.18, "refractive_index_at_589_nm": 2.2, "refractive_index_at_589_nm_by_polarisation": {"perpendicular to the bc plane": 2.12, "along c": 2.22, "along b": 2.25}, "birefringence_at_long_wavelengths": 0.054, "birefringence_at_589_nm": 0.124, "abbe_number": null, "onset_of_direct_absorption_at_1_per_μm_eV": 2.61, "onset_above_band_gap_eV": 0.04, "onset_of_direct_absorption_at_10_per_μm_eV": 3.15, "direct_absorption_at_589_nm_per_μm": 0, "efficiency_of_an_ideal_solar_cell_0.5_μm_thick_by_direct_absorption_percent": 10.4}, "ground_state": {"method": "r²SCAN+rVV10", "program": "dft", "energy_above_hull_meV_per_atom": 86, "magnetic_order": "none"}, "notes_on_the_results": {"notes": ["Every transition is moved up by 0.29 eV, which makes the least direct gap 2.57 eV, as in HSE06. That is also its band gap.", "The transition across r²SCAN+rVV10's least direct gap, at the zone-boundary point k = (0.5, 0, 0), is allowed: its Kane energy 2|p|²/m is 2.01 eV, as a mean over polarisations. Another strong transition lies only 0.03 eV higher, and isn't counted.", "Some polarisation reaches 1 per μm at 2.58 eV, and at 3.24 eV all of them do, a spread of 0.66 eV. The first polarisation lies perpendicular to the ab plane and the last perpendicular to the bc plane, 82° apart.", "Up to 10 eV, the mean ε₂, smoothed by 0.1 eV, has peaks of 4.3 at 4.3 eV and 4.3 at 7.6 eV.", "The mean index rises by 0.2138 from 656 to 486 nm, for an Abbe number of 5.6, which doesn't count, since the crystal absorbs at or near those wavelengths.", "Sunlight (AM1.5G) offers 5.4 mA/cm² above the band gap of 2.57 eV, of which a film 500 nm thick on a mirror, with no reflection at its front, absorbs 5.0. With only the radiative loss of a perfect absorber with that gap, a film's efficiency would be 10.4%.", "Spin–orbit coupling, which is left out, narrows the least direct gap by 0.93 eV, and may move the onsets by as much. The absorption at 589 nm could then be much stronger. A solar cell's efficiency could be far from this one.", "The remaining notes are on the crystal's structure and ground state.", "The ground state's band edges weren't searched for again with spin–orbit coupling, so its gap with that may be too wide."]}, "run_times": {"this_property": ["HSE06 single point with band energies (58 atoms, 12 k-points, bands at 5 k-points): 39 s on 32 vCPUs (AMD EPYC).", "r²SCAN+rVV10 single point with independent-particle optics (58 atoms, 24 k-points, 306 bands, k·p interpolation between the k-points): 74 s on 16 vCPUs (AMD EPYC).", "r²SCAN+rVV10 single point with independent-particle optics (58 atoms, 24 k-points, 1 k-point for the optics, 81 empty bands): 39 s on 16 vCPUs (AMD EPYC).", "Together these used 51 vCPU-minutes."]}}